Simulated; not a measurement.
{"formula": "PtGeTe", "space_group": "Pca2_1", "property": "elastic stiffness", "method": {"name": "r²SCAN, from the stresses under strains of about 1% with the atoms relaxed, at 0 K", "program": "dft", "known_error": "In our tests of r²SCAN on semiconductors and insulators without moments, the bulk modulus was typically 6% from the measured one (167 crystals), and the shear modulus 4%, mostly too high (57). The strained cells have tetrahedra with Blöchl's correction."}, "notes": ["The constants are the independent ones, in Voigt's notation, with x along a and y in the plane of a and b.", "The first three moduli are a polycrystal's, as Hill's means of Reuss's and Voigt's bounds, and they give the sound speeds and the Debye temperature. The hydrostatic bulk modulus is a single crystal's, in the limit of zero pressure. The minimum conductivity is Cahill's estimate of what vibrations alone would carry in the same solid fully disordered, at high temperature, and isn't the crystal's.", "An elastically stable crystal can still have unstable vibrations.", "The values leave out spin–orbit coupling."], "caution": "The crystal's structure or ground state is in some doubt; see the notes after the results.", "values": {"bulk_modulus_GPa": 119, "shear_modulus_GPa": 72.0, "young_modulus_GPa": 180, "poisson_ratio": 0.25, "elastically_stable": true, "elastic_constants_GPa": {"C11": 249, "C12": 59.0, "C13": 57.2, "C22": 227, "C23": 52.8, "C33": 255, "C44": 58.1, "C55": 64.7, "C66": 58.7}, "density_g_per_cm3": 10.5, "hydrostatic_bulk_modulus_GPa": 119, "bulk_modulus_bounds_GPa": [119, 119], "shear_modulus_bounds_GPa": [70.3, 73.8], "universal_anisotropy_index": 0.25, "bulk_over_shear_modulus": 1.65, "young_moduli_along_x_y_z_GPa": [226, 207, 235], "linear_compressibilities_along_x_y_z_per_TPa": [2.67, 3.08, 2.68], "longitudinal_sound_speed_km_per_s": 4.53, "transverse_sound_speed_km_per_s": 2.62, "mean_sound_speed_km_per_s": 2.91, "debye_temperature_K": 315, "minimum_lattice_thermal_conductivity_W_per_m_K": 0.72}, "structure": {"cell": {"a": 6.292, "b": 6.343, "c": 6.278}, "sites": [["Pt", "4a", 0.0151, 0.2299, 0], ["Ge", "4a", 0.1254, 0.1173, 0.3688], ["Te", "4a", 0.1194, 0.6372, 0.1133]], "relaxed_in": "r²SCAN", "starting_structure": "a calculated one from the Alexandria database"}, "ground_state": {"method": "r²SCAN", "program": "dft", "energy_above_hull_meV_per_atom": 14, "magnetic_order": "none"}, "notes_on_the_results": {"notes": ["The remaining notes are on the crystal's structure and ground state.", "The crystal lies 14 meV per atom above another structure of this formula, one built by analogy with a form of PtSiTe, in space group Pbca.", "Without spin–orbit coupling, a narrow gap in r²SCAN of a compound of Sb, Te, Hg or Tl can be too wide as well as too narrow."]}, "run_times": {"this_property": ["r²SCAN relaxation in a fixed cell for the elastic constants, 6 runs (12 atoms, 11×11×11 k-mesh, 4 steps): 69 s to 3.8 min each on 16 vCPUs, summing to 10 min."]}}